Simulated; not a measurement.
{"formula": "NaRuO2", "space_group": "C2/m", "property": "magnetic moments under pressure", "method": {"name": "r²SCAN, from cells of slightly less and more volume with the shape and atoms relaxed, at 0 K", "program": "dft", "known_error": "In our tests of r²SCAN on three strongly magnetic metals, the net moment's fall with pressure was within 12% of the measured one in two of them, but three times too small in YFe₂, and in 29 crystals whose d ln m/d ln V was 1 or more, another meta-GGA found no magnetic order in half, and typically differed by a factor of two in the rest."}, "notes": ["The remaining notes are on the crystal's structure and ground state.", "Without a U, r²SCAN can turn an insulating oxide or halide with moments into a metal.", "r²SCAN can give a metal moments that are too large, or that the real one lacks, and can choose the wrong order."], "caution": "Some of these results are doubtful; see the notes after them.", "values": {"log_moment_slope_with_log_volume": 0.03, "hydrostatic_bulk_modulus_GPa": 131}, "structure": {"cell": {"a": 5.548, "b": 2.983, "c": 5.48, "beta": 108.26}, "sites": [["Na", "2a", 0, 0, 0], ["Ru", "2d", 0, 0.5, 0.5], ["O", "4i", 0.2377, 0, 0.7048]], "relaxed_in": "r²SCAN", "starting_structure": "a measured one from the Crystallography Open Database"}, "ground_state": {"method": "r²SCAN", "program": "dft", "energy_above_hull_meV_per_atom": 62, "magnetic_order": "ferromagnetic", "kind_of_order_is_decided_in_this_method": false}, "notes_on_the_results": {"notes": ["With 2% less and more volume (steps of 0.02 in ln V), and the shape and atoms relaxed, in the same magnetic order, the pressure changes by +2.75 and −2.48 GPa, which is a bulk modulus of 131 GPa. Each 1% of volume changes a by 0.23%, b by 0.29% and c by 0.49%, and the angles too.", "The integral of the spin density's size, which is 0.26 μB per atom, changes by −0.07% when squeezed and by +0.07% when stretched, so d ln m/d ln V is 0.03. The net moment doesn't change.", "Its elastic constants didn't settle whether the structure is mechanically stable, and these results are for it with its symmetry kept.", "The remaining notes are on the crystal's structure and ground state.", "The crystal's relaxation began in space group R-3m with 4 atoms in the primitive cell, and didn't keep that symmetry.", "The magnetic order is undecided, since an order that lay near or below parallel spins in rougher runs has no final run on this structure.", "The ground state leaves out spin–orbit coupling, which is strong on Ru, and can change or remove the moments, and with them the order and any gap."]}, "run_times": {"this_property": ["r²SCAN relaxation in a fixed cell, 7 runs (16 atoms, 540 k-points, spin-polarised): from 27 s (1 step) to 81 s (3 steps) on 16 vCPUs (AMD EPYC), summing to 5.4 min."]}}